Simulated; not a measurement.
{"formula": "AgZnNi2F8", "space_group": "C2/m", "property": "band gap", "method": {"name": "HSE06, without phonons or spin–orbit coupling", "program": "dft", "known_error": "In our tests on 44 magnetic insulators of 3d metals, HSE06 missed the measured gap, mostly an edge of absorption, by 0.7 eV on average, and was usually too wide."}, "notes": ["Whether the gap is direct is judged in the zone of the magnetic cell, which is twice as large as the crystal's primitive cell and folds its bands.", "The remaining notes are on the crystal's structure and ground state.", "r²SCAN+U can choose the wrong magnetic order, or give one to a crystal that really has none."], "caution": "The crystal's structure or ground state is in some doubt; see the notes after the results.", "values": {"band_gap_eV": 2.31, "gap_type": "indirect", "least_direct_gap_eV": 2.39, "sizes_of_the_largest_moments_within_atomic_spheres_μB": {"Ni": 1.74, "Ag": 0.63}}, "structure": {"cell": {"a": 6.753, "b": 6.711, "c": 6.414, "beta": 92.6}, "sites": [["Ag", "2a", 0, 0, 0], ["Zn", "2c", 0, 0, 0.5], ["Ni", "4i", 0.498, 0, 0.2582], ["F", "4g", 0, 0.3171, 0], ["F", "4h", 0, 0.3054, 0.5], ["F", "4i", 0.2022, 0, 0.2612], ["F", "4i", 0.2131, 0, 0.7174]], "relaxed_in": "r²SCAN+U (U = 2.4 eV on Ni)", "starting_structure": "a calculated one from the Alexandria database"}, "ground_state": {"method": "r²SCAN+U", "program": "dft", "energy_above_hull_meV_per_atom": 36, "band_gap_eV": 0.66, "magnetic_order": "antiferromagnetic", "kind_of_order_is_decided_in_this_method": false}, "notes_on_the_results": {"notes": ["The remaining notes are on the crystal's structure and ground state.", "The magnetic order is undecided, since the lowest states are too close to rank with confidence.", "The gap depends on the order: in r²SCAN+U and on the same k-points, another state, with a net moment of 3.0 μB per formula unit, has a gap that is 0.07 eV narrower."]}, "run_times": {"this_property": ["HSE06 single point with band energies (24 atoms, 30 k-points, bands at 6 k-points, spin-polarised): 1.8 min on 16 vCPUs (AMD EPYC)."]}}